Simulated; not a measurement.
{"formula": "C16H9ClO4", "space_group": "P-1", "property": "spin–orbit splittings at the band edges", "method": {"name": "r²SCAN with spin–orbit coupling", "program": "dft", "known_error": "In our tests on 11 semiconductors with no atom heavier than tellurium, r²SCAN's split-off energies were typically 5% under the measured ones (in Carrier and Wei, arXiv:cond-mat/0403409), while its gaps are usually too narrow, and its spin splittings have had only one test against measurement (Sakano et al., arXiv:1205.3005)."}, "notes": ["The bands, and so the gap, were made self-consistent with spin–orbit coupling, with no atom moved.", "The crystal has an inversion, which with time reversal keeps every level twofold, so no band's spins are split.", "Coordinates of k are in the reciprocal axes of the conventional cell.", "The remaining notes are on the crystal's structure and ground state.", "In a crystal of molecules, the gap in r²SCAN+rVV10 was typically 35 to 45% narrower than by G₀W₀ in our tests."], "structure": {"cell": {"a": 6.632, "b": 6.973, "c": 13.939, "alpha": 92.87, "beta": 93.61, "gamma": 108.43}, "sites": [["C", "2i", 0.0733, 0.1365, 0.3711], ["C", "2i", 0.0837, 0.2279, 0.4659], ["C", "2i", 0.0817, 0.4078, 0.6493], ["C", "2i", 0.1062, 0.7638, 0.4982], ["C", "2i", 0.1094, 0.6772, 0.4068], ["C", "2i", 0.1161, 0.9334, 0.6819], ["C", "2i", 0.1978, 0.9691, 0.8511], ["C", "2i", 0.2025, 0.3078, 0.921], ["C", "2i", 0.2299, 0.1195, 0.9334], ["C", "2i", 0.2278, 0.4457, -0.0009], ["C", "2i", 0.2743, 0.31, 0.525], ["C", "2i", 0.2734, 0.4013, 0.6153], ["C", "2i", 0.285, 0.0719, 0.0255], ["C", "2i", 0.2799, 0.3939, 0.0901], ["C", "2i", 0.3108, 0.2089, 0.1046], ["C", "2i", 0.3134, 0.9242, 0.6454], ["H", "2i", 0.0817, 0.4817, 0.7196], ["H", "2i", 0.1624, 0.3472, 0.85], ["H", "2i", 0.2161, 0.1194, 0.3428], ["H", "2i", 0.2094, 0.592, 0.9885], ["H", "2i", 0.2601, 0.6766, 0.3813], ["H", "2i", 0.3071, 0.9266, 0.0353], ["H", "2i", 0.357, 0.1729, 0.1756], ["H", "2i", 0.4209, 0.3011, 0.4978], ["H", "2i", 0.421, 0.4675, 0.6603], ["O", "2i", 0.1332, 0.0411, 0.7687], ["O", "2i", 0.2173, 0.803, 0.8526], ["O", "2i", 0.2963, 0.8408, 0.5527], ["O", "2i", 0.4889, 0.9856, 0.6885], ["Cl", "2i", 0.3114, 0.5703, 0.1867]], "relaxed_in": "r²SCAN+rVV10", "starting_structure": "a measured one from the Crystallography Open Database"}, "values": {"r²SCAN_gap_without_the_coupling_eV": 2.98, "r²SCAN_gap_with_the_coupling_eV": 2.98, "valence_top_at": "near k = (0, 0, 0.46)", "conduction_bottom_at": "near k = (0.17, 0, 0)", "valence_spin_splitting_meV": 0, "valence_spin_splitting_coefficient_α_eV_Å": 0, "conduction_spin_splitting_meV": 0, "conduction_spin_splitting_coefficient_α_eV_Å": 0}, "ground_state": {"method": "r²SCAN+rVV10", "program": "dft", "energy_above_hull_meV_per_atom": 265, "magnetic_order": "none"}, "notes_on_the_results": {"notes": ["Without the coupling, neither edge is a threefold level that lies clear of the other bands, so no split-off energy is given.", "The remaining notes are on the crystal's structure and ground state.", "Its volume ends 7% smaller than in the measured structure from which it began. The calculation leaves out thermal and zero-point expansion."]}, "run_times": {"this_property": ["r²SCAN single point, 2 runs (60 atoms): 16 s (18 k-points) and 49 s (72 k-points) on 16 vCPUs (Intel Xeon).", "r²SCAN single point with band energies, 2 runs (60 atoms, 18 k-points): 13 s (bands at 15 k-points) and 51 s (bands at 78 k-points) on 16 vCPUs (Intel Xeon).", "r²SCAN+SOC single point with band energies (60 atoms, 18 k-points, with a search for the band edges over many further k-points): 40 s on 16 vCPUs (Intel Xeon).", "Together these used 45 vCPU-minutes."]}}